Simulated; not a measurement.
{"material": "Be₅Au on Ga₂AsSb(001)", "family": "metallic compounds on III–V and II–VI semiconductors", "design": {"semiconductor": "Ga2AsSb", "face": "(001)", "contact": "Be5Au"}, "name": "Be₅Au on Ga₂AsSb(001)", "semiconductor": "Ga2AsSb", "semiconductor_face": "(001)", "contact": "Be5Au", "contact_structure": "relaxed from COD 1510596", "contact_space_group": "F-43m", "spin": "none, so any magnetic order is left out", "terminating_element": null, "segregated_element": null, "method": "Periodic cells of alternating semiconductor and contact, each with two interfaces and its own orientation of the contact, which takes the strain. The learned potential PET-MAD chose each cell's endings and arrangement. Our DFT code then relaxed all but the semiconductor's middle in r²SCAN (PAW, 480 eV). A barrier joins r²SCAN's Fermi level to the bulk's HSE06 band edges through the electrostatic potential in that middle, with spin–orbit coupling in the valence edge. It and the interface energy are means of the cell's two interfaces. The interface energy is against the bulk semiconductor and the strained contact, whose strain energy is the learned potential's, at the chemical potentials given, which are in the middle of any range that is left free, and against the pure element for any added atoms. That with no reservoir has each cell at the potentials that favour it least, of those that the two crystals allow with the difference between the two mixed elements held as given. A relaxation has settled once its forces are under 0.12 eV/Å and the next step promises under 0.03 eV, or once they are under 0.35 eV/Å and two steps have gained under 0.03 eV.", "check_against_measurements": {"summary": "This method failed its comparison with measurements on such contacts. Against 47 published barriers of cleanly laid contacts on III–V crystals, nearly all pure metals and two on an antimony-covered face, it was 0.30 eV off (root mean square), and 0.19 eV too low on average. The difference between two contacts on one crystal was 0.22 eV off, which is worse than the 0.17 eV of predicting none, though the difference between two semiconductors under one metal did beat that. These compounds, the ordered alloys and interface energies are unchecked. So these values are this method's, and aren't known to be a real contact's.", "properties": {}}, "notes": ["arsenic's chemical potential is against its layers as r²SCAN relaxed them, which lie much further apart than in grey arsenic", "every interface is clean and at 0 K; the search lets the outer 3 to 4 Å of each crystal mix, which for a reactive metal can take up most or all of the contact, as that may be only 11 Å thick", "the search is short and can miss the lowest arrangement, and the barriers have no image lowering or band bending", "the k-mesh is shifted to leave out the zone's centre, so states at a band's very edge aren't sampled; a negative barrier means that the Fermi level lies in the band, and its size is rough", "VASP supplied the band edges' small steps from the k-mesh to the true extrema, and the spin–orbit shift", "the two mixed elements' chemical potentials differ as the energies of formation of GaAs and GaSb do, or as nearly as the contact allows", "Ga₂AsSb is an ordered crystal, which stands for the alloy with equal parts", "a parent compound's calculated gap is 0.2 to 0.4 eV too narrow, so this crystal's is probably narrower than the real alloy's"], "caution": "Some of these results are doubtful; see the notes after them.", "electron_barrier_eV": -0.09, "hole_barrier_eV": 0.5, "hse06_band_gap_eV": 0.41, "interface_energy_J_per_m2": 0.78, "interface_energy_with_no_reservoir_J_per_m2": 0.91, "values_are": "means over the cells", "cells_without_a_result": 0, "barrier_standard_error_eV": 0.15, "barrier_standard_error_is": "from these cells' scatter", "chemical_potentials_against_the_elements_eV": {"Ga": -0.2, "As": -0.63, "Sb": -0.2, "Be": -0.05, "Au": -0.27}, "cells": [{"contact_face": "(100)", "contact_strains_percent": [-3.1, -3.1], "area_angstrom2": 69.7, "formula": "As16Au16Be84Ga28Sb16", "electron_barrier_eV": -0.24, "hole_barrier_eV": 0.65, "interface_energy_J_per_m2": 0.79, "k_mesh": [4, 4, 1], "largest_force_eV_per_angstrom": 0.049, "relaxation_settled": true, "thickest_mixed_layer_angstrom": 0.0, "contact_atoms": 100, "contact_atoms_over_3.6_angstrom_from_the_semiconductors": 76, "structure_from_the_learned_potential": {"lattice_angstrom": [[8.351, 0.0, 0.0], [0.0, 8.351, 0.0], [-4.177, -0.088, 35.858]], "species": ["Be", "Be", "Be", "Be", "Be", "Be", "Be", "Be", "Be", "Be", "Be", "Be", "Au", "Au", "Au", "Au", "Be", "Be", "Be", "Be", "Be", "Be", "Be", "Be", "Be", "Be", "Be", "Be", "Sb", "Sb", "Sb", "Sb", "Ga", "Ga", "Ga", "Ga", "As", "As", "As", "As", "Ga", "Ga", "Ga", "Ga", "Sb", "Sb", "Sb", "Sb", "Ga", "Ga", "Ga", "Ga", "As", "As", "As", "As", "Ga", "Ga", "Ga", "Ga", "Sb", "Sb", "Sb", "Sb", "Ga", "Ga", "Ga", "Ga", "As", "As", "As", "As", "Ga", "Ga", "Ga", "Ga", "Sb", "Sb", "Sb", "Sb", "Ga", "Ga", "Ga", "Ga", "As", "As", "As", "As", "Be", "Be", "Be", "Be", "Be", "Be", "Be", "Be", "Be", "Be", "Be", "Be", "Au", "Au", "Au", "Au", "Be", "Be", "Be", "Be", "Be", "Be", "Be", "Be", "Be", "Be", "Be", "Be", "Be", "Be", "Be", "Be", "Be", "Be", "Be", "Be", "Au", "Au", "Au", "Au", "Be", "Be", "Be", "Be", "Be", "Be", "Be", "Be", "Be", "Be", "Be", "Be", "Be", "Be", "Be", "Be", "Be", "Be", "Be", "Be", "Au", "Au", "Au", "Au", "Be", "Be", "Be", "Be", "Be", "Be", "Be", "Be"], "cartesian_positions_angstrom": [[4.188, 8.365, -14.857], [0.012, 8.365, -14.857], [0.012, 4.189, -14.857], [4.188, 4.189, -14.857], [7.317, 2.102, -14.072], [3.142, 2.102, -14.072], [7.317, 6.278, -14.072], [3.142, 6.278, -14.072], [5.225, 6.277, -14.071], [1.049, 6.277, -14.071], [5.225, 2.101, -14.071], [1.049, 2.101, -14.071], [6.272, 4.187, -13.307], [2.096, 4.187, -13.307], [6.272, 8.362, -13.307], [2.096, 8.362, -13.307], [4.185, 5.227, -12.542], [4.186, 1.051, -12.542], [0.01, 1.051, -12.542], [0.01, 5.227, -12.542], [0.009, 7.324, -12.536], [4.185, 7.324, -12.536], [4.185, 3.148, -12.536], [0.009, 3.148, -12.536], [6.268, 6.275, -11.862], [6.268, 2.1, -11.862], [2.092, 6.275, -11.862], [2.092, 2.1, -11.862], [4.175, 6.269, -10.262], [4.175, 2.094, -10.262], [8.351, 6.269, -10.262], [8.351, 2.094, -10.262], [0.004, 4.181, -8.66], [4.179, 8.356, -8.66], [4.18, 4.181, -8.66], [8.355, 8.356, -8.66], [6.267, 8.356, -7.285], [6.267, 4.18, -7.285], [2.091, 0.005, -7.285], [2.091, 4.18, -7.285], [6.264, 6.269, -5.902], [6.264, 2.093, -5.902], [2.088, 6.269, -5.902], [2.088, 2.093, -5.902], [8.351, 6.264, -4.326], [0.0, 2.088, -4.326], [4.176, 6.264, -4.326], [4.176, 2.088, -4.326], [0.0, 0.0, -2.748], [0.0, 4.176, -2.748], [4.176, 0.0, -2.748], [4.176, 4.176, -2.748], [6.264, 8.351, -1.374], [6.264, 4.176, -1.374], [2.088, 0.0, -1.374], [2.088, 4.176, -1.374], [6.264, 6.264, 0.0], [6.264, 2.088, 0.0], [2.088, 6.264, 0.0], [2.088, 2.088, 0.0], [8.351, 6.264, 1.579], [0.0, 2.088, 1.579], [4.176, 6.264, 1.579], [4.176, 2.088, 1.579], [0.0, 0.0, 3.158], [0.0, 4.176, 3.158], [4.176, 0.0, 3.158], [4.176, 4.176, 3.158], [6.264, 8.351, 4.531], [6.264, 4.176, 4.531], [2.088, 0.0, 4.531], [2.088, 4.176, 4.531], [6.262, 6.265, 5.901], [6.262, 2.089, 5.901], [2.087, 6.264, 5.901], [2.086, 2.089, 5.901], [4.174, 6.251, 7.495], [-0.002, 2.076, 7.495], [4.174, 2.075, 7.495], [-0.001, 6.251, 7.494], [4.177, 4.162, 9.062], [4.177, -0.014, 9.062], [0.001, 4.162, 9.062], [0.001, -0.014, 9.062], [2.09, 4.199, 10.442], [2.09, 0.023, 10.442], [6.266, 4.197, 10.442], [6.266, 0.022, 10.442], [2.092, 2.034, 11.82], [6.268, 2.034, 11.82], [2.092, 6.21, 11.821], [6.268, 6.209, 11.82], [7.31, 4.1, 12.519], [7.31, 8.276, 12.519], [1.044, 8.278, 12.518], [5.22, 8.278, 12.518], [3.134, 4.1, 12.519], [1.044, 4.102, 12.518], [5.22, 4.103, 12.519], [3.134, 8.275, 12.519], [4.179, 2.015, 13.268], [0.003, 6.191, 13.268], [4.179, 6.191, 13.268], [0.003, 2.015, 13.268], [2.092, 3.062, 14.052], [2.092, 7.237, 14.052], [6.267, 3.062, 14.052], [6.267, 7.238, 14.052], [2.092, 5.142, 14.059], [6.267, 0.966, 14.059], [6.267, 5.142, 14.059], [2.092, 0.966, 14.059], [0.008, 8.279, 14.825], [4.183, 8.279, 14.825], [4.183, 4.104, 14.825], [0.008, 4.104, 14.825], [5.216, 2.015, 15.61], [1.04, 2.015, 15.61], [5.216, 6.191, 15.61], [1.04, 6.191, 15.61], [3.143, 2.017, 15.61], [7.319, 2.017, 15.61], [3.143, 6.193, 15.61], [7.319, 6.193, 15.61], [2.093, 8.278, 16.38], [6.269, 8.278, 16.38], [2.093, 4.102, 16.38], [6.269, 4.102, 16.38], [4.181, 0.979, 17.151], [0.005, 0.979, 17.151], [4.181, 5.154, 17.151], [0.005, 5.154, 17.151], [4.181, 3.052, 17.152], [0.006, 3.052, 17.152], [4.181, 7.227, 17.152], [0.006, 7.227, 17.152], [2.097, 6.191, 17.91], [6.272, 6.191, 17.91], [2.097, 2.015, 17.91], [6.272, 2.015, 17.91], [3.131, 4.102, 18.687], [7.306, 4.102, 18.687], [3.131, 8.277, 18.687], [7.306, 8.277, 18.687], [1.055, 4.103, 18.687], [5.231, 4.103, 18.687], [1.055, 8.279, 18.687], [5.231, 8.279, 18.687], [0.006, 2.013, 19.454], [4.182, 2.013, 19.454], [0.006, 6.188, 19.454], [4.182, 6.188, 19.454], [2.095, 3.065, 20.227], [6.27, 3.065, 20.227], [2.095, 7.241, 20.227], [6.27, 7.241, 20.227], [2.095, 5.137, 20.228], [6.271, 5.137, 20.228], [2.095, 0.961, 20.228], [6.271, 0.961, 20.228]]}, "structure_relaxed_in_r2scan": {"lattice_angstrom": [[8.351, 0.0, 0.0], [0.0, 8.351, 0.0], [-4.181, -0.12, 35.856]], "species": ["Be", "Be", "Be", "Be", "Be", "Be", "Be", "Be", "Be", "Be", "Be", "Be", "Au", "Au", "Au", "Au", "Be", "Be", "Be", "Be", "Be", "Be", "Be", "Be", "Be", "Be", "Be", "Be", "Sb", "Sb", "Sb", "Sb", "Ga", "Ga", "Ga", "Ga", "As", "As", "As", "As", "Ga", "Ga", "Ga", "Ga", "Sb", "Sb", "Sb", "Sb", "Ga", "Ga", "Ga", "Ga", "As", "As", "As", "As", "Ga", "Ga", "Ga", "Ga", "Sb", "Sb", "Sb", "Sb", "Ga", "Ga", "Ga", "Ga", "As", "As", "As", "As", "Ga", "Ga", "Ga", "Ga", "Sb", "Sb", "Sb", "Sb", "Ga", "Ga", "Ga", "Ga", "As", "As", "As", "As", "Be", "Be", "Be", "Be", "Be", "Be", "Be", "Be", "Be", "Be", "Be", "Be", "Au", "Au", "Au", "Au", "Be", "Be", "Be", "Be", "Be", "Be", "Be", "Be", "Be", "Be", "Be", "Be", "Be", "Be", "Be", "Be", "Be", "Be", "Be", "Be", "Au", "Au", "Au", "Au", "Be", "Be", "Be", "Be", "Be", "Be", "Be", "Be", "Be", "Be", "Be", "Be", "Be", "Be", "Be", "Be", "Be", "Be", "Be", "Be", "Au", "Au", "Au", "Au", "Be", "Be", "Be", "Be", "Be", "Be", "Be", "Be"], "cartesian_positions_angstrom": [[4.182, 8.367, -14.847], [0.006, 8.367, -14.847], [0.006, 4.191, -14.847], [4.182, 4.191, -14.847], [7.309, 2.104, -14.099], [3.133, 2.104, -14.099], [7.309, 6.279, -14.099], [3.133, 6.279, -14.099], [5.231, 6.279, -14.098], [1.056, 6.279, -14.098], [5.231, 2.104, -14.098], [1.056, 2.104, -14.098], [6.27, 4.191, -13.301], [2.095, 4.191, -13.301], [6.27, 8.367, -13.301], [2.095, 8.367, -13.301], [4.183, 5.231, -12.583], [4.183, 1.056, -12.583], [0.007, 1.056, -12.583], [0.007, 5.231, -12.583], [0.007, 7.327, -12.583], [4.183, 7.327, -12.583], [4.183, 3.152, -12.583], [0.007, 3.152, -12.583], [6.265, 6.279, -11.917], [6.265, 2.104, -11.917], [2.089, 6.279, -11.917], [2.089, 2.104, -11.917], [4.167, 6.276, -10.282], [4.167, 2.1, -10.282], [8.343, 6.276, -10.282], [8.343, 2.1, -10.282], [0.002, 4.188, -8.68], [4.178, 8.363, -8.68], [4.178, 4.188, -8.68], [8.354, 8.363, -8.68], [6.265, 8.357, -7.295], [6.265, 4.181, -7.295], [2.09, 0.005, -7.294], [2.09, 4.181, -7.294], [6.264, 6.268, -5.911], [6.264, 2.092, -5.911], [2.088, 6.268, -5.911], [2.088, 2.092, -5.911], [8.351, 6.264, -4.326], [0.0, 2.088, -4.326], [4.176, 6.264, -4.326], [4.176, 2.088, -4.326], [0.0, 0.0, -2.748], [0.0, 4.176, -2.748], [4.176, 0.0, -2.748], [4.176, 4.176, -2.748], [6.264, 8.351, -1.374], [6.264, 4.176, -1.374], [2.088, 0.0, -1.374], [2.088, 4.176, -1.374], [6.264, 6.264, 0.0], [6.264, 2.088, 0.0], [2.088, 6.264, 0.0], [2.088, 2.088, 0.0], [8.351, 6.264, 1.579], [0.0, 2.088, 1.579], [4.176, 6.264, 1.579], [4.176, 2.088, 1.579], [0.0, 0.0, 3.158], [0.0, 4.176, 3.158], [4.176, 0.0, 3.158], [4.176, 4.176, 3.158], [6.264, 8.351, 4.531], [6.264, 4.176, 4.531], [2.088, 0.0, 4.531], [2.088, 4.176, 4.531], [6.264, 6.272, 5.92], [6.264, 2.096, 5.92], [2.088, 6.272, 5.92], [2.088, 2.096, 5.92], [4.176, 6.268, 7.51], [0.0, 2.092, 7.51], [4.176, 2.092, 7.51], [0.0, 6.268, 7.51], [4.176, 4.178, 9.103], [4.176, 0.002, 9.103], [0.001, 4.178, 9.103], [0.001, 0.002, 9.103], [2.089, 4.518, 10.425], [2.089, 0.343, 10.425], [6.264, 4.518, 10.425], [6.264, 0.342, 10.425], [2.088, 1.99, 11.938], [6.264, 1.99, 11.938], [2.088, 6.166, 11.938], [6.264, 6.166, 11.938], [7.295, 4.019, 12.496], [7.295, 8.194, 12.496], [1.057, 8.194, 12.495], [5.233, 8.194, 12.495], [3.12, 4.019, 12.496], [1.057, 4.019, 12.495], [5.233, 4.019, 12.495], [3.12, 8.194, 12.496], [4.176, 1.937, 13.231], [0.0, 6.113, 13.231], [4.176, 6.113, 13.231], [0.0, 1.937, 13.231], [2.088, 2.979, 14.031], [2.088, 7.155, 14.031], [6.264, 2.979, 14.031], [6.264, 7.155, 14.031], [2.088, 5.084, 14.062], [6.264, 0.909, 14.062], [6.264, 5.084, 14.062], [2.088, 0.909, 14.062], [0.0, 8.231, 14.856], [4.176, 8.231, 14.856], [4.176, 4.055, 14.856], [0.0, 4.055, 14.856], [5.211, 1.971, 15.584], [1.036, 1.971, 15.584], [5.211, 6.147, 15.584], [1.036, 6.147, 15.584], [3.141, 1.971, 15.584], [7.317, 1.971, 15.584], [3.141, 6.147, 15.584], [7.317, 6.147, 15.584], [2.088, 8.234, 16.376], [6.264, 8.234, 16.376], [2.088, 4.058, 16.376], [6.264, 4.058, 16.376], [4.176, 0.936, 17.13], [0.001, 0.936, 17.13], [4.176, 5.111, 17.13], [0.001, 5.111, 17.13], [4.176, 3.017, 17.131], [0.001, 3.017, 17.131], [4.176, 7.192, 17.131], [0.001, 7.192, 17.131], [2.088, 6.158, 17.942], [6.264, 6.158, 17.942], [2.088, 1.983, 17.942], [6.264, 1.983, 17.942], [3.124, 4.07, 18.672], [7.3, 4.07, 18.672], [3.124, 8.245, 18.672], [7.3, 8.245, 18.672], [1.053, 4.07, 18.672], [5.228, 4.07, 18.672], [1.053, 8.245, 18.672], [5.228, 8.245, 18.672], [0.001, 1.982, 19.435], [4.176, 1.982, 19.435], [0.001, 6.158, 19.435], [4.176, 6.158, 19.435], [2.089, 3.03, 20.221], [6.264, 3.03, 20.221], [2.089, 7.205, 20.221], [6.264, 7.205, 20.221], [2.089, 5.113, 20.221], [6.264, 5.113, 20.221], [2.089, 0.937, 20.221], [6.264, 0.937, 20.221]]}}, {"contact_face": "(100)", "contact_strains_percent": [-3.1, -3.1], "area_angstrom2": 69.7, "formula": "As16Au20Be78Ga36Sb20", "electron_barrier_eV": 0.07, "hole_barrier_eV": 0.35, "interface_energy_J_per_m2": 0.77, "rough_electron_barriers_at_the_semiconductors_upper_and_lower_faces_from_the_field_in_its_middle_eV": [0.01, 0.12], "k_mesh": [4, 4, 1], "largest_force_eV_per_angstrom": 0.056, "relaxation_settled": true, "thickest_mixed_layer_angstrom": 0.0, "contact_atoms": 98, "contact_atoms_over_3.6_angstrom_from_the_semiconductors": 72, "structure_from_the_learned_potential": {"lattice_angstrom": [[8.351, 0.0, 0.0], [0.0, 8.351, 0.0], [-3.109, -4.202, 40.566]], "species": ["Au", "Au", "Au", "Au", "Be", "Be", "Be", "Be", "Be", "Be", "Be", "Be", "Be", "Be", "Be", "Be", "Be", "Be", "Be", "Be", "Be", "Be", "Be", "Be", "Au", "Au", "Au", "Au", "Ga", "Ga", "Ga", "Ga", "Sb", "Sb", "Sb", "Sb", "Ga", "Ga", "Ga", "Ga", "As", "As", "As", "As", "Ga", "Ga", "Ga", "Ga", "Sb", "Sb", "Sb", "Sb", "Ga", "Ga", "Ga", "Ga", "As", "As", "As", "As", "Ga", "Ga", "Ga", "Ga", "Sb", "Sb", "Sb", "Sb", "Ga", "Ga", "Ga", "Ga", "As", "As", "As", "As", "Ga", "Ga", "Ga", "Ga", "Sb", "Sb", "Sb", "Sb", "Ga", "Ga", "Ga", "Ga", "As", "As", "As", "As", "Ga", "Ga", "Ga", "Ga", "Sb", "Sb", "Sb", "Sb", "Au", "Au", "Au", "Au", "Be", "Be", "Be", "Be", "Be", "Be", "Be", "Be", "Be", "Be", "Be", "Be", "Be", "Be", "Be", "Be", "Be", "Be", "Au", "Au", "Au", "Au", "Be", "Be", "Be", "Be", "Be", "Be", "Be", "Be", "Be", "Be", "Be", "Be", "Be", "Be", "Be", "Be", "Be", "Be", "Be", "Be", "Au", "Au", "Au", "Au", "Be", "Be", "Be", "Be", "Be", "Be", "Be", "Be", "Be", "Be", "Be", "Be", "Be", "Be", "Be", "Be", "Be", "Be", "Be", "Be"], "cartesian_positions_angstrom": [[5.272, 2.096, -16.186], [1.097, 2.096, -16.186], [1.097, 6.272, -16.181], [5.272, 6.272, -16.181], [6.296, 4.185, -15.456], [2.121, 8.362, -15.456], [6.296, 8.362, -15.456], [2.121, 4.185, -15.456], [4.211, 4.185, -15.416], [4.211, 8.362, -15.416], [0.036, 8.362, -15.416], [0.036, 4.185, -15.416], [3.25, 2.095, -14.624], [7.425, 6.27, -14.622], [7.426, 2.095, -14.624], [3.25, 6.27, -14.622], [1.043, 7.311, -13.813], [5.22, 5.231, -13.813], [5.219, 7.311, -13.813], [5.219, 3.135, -13.814], [1.043, 3.135, -13.814], [1.044, 5.231, -13.813], [5.22, 1.056, -13.814], [1.044, 1.056, -13.814], [3.119, 8.36, -13.276], [7.295, 8.36, -13.276], [7.294, 4.183, -13.276], [3.119, 4.183, -13.276], [6.298, 6.273, -11.912], [6.297, 2.097, -11.912], [2.121, 2.097, -11.912], [2.123, 6.273, -11.912], [0.018, 6.269, -10.28], [4.193, 2.094, -10.28], [0.017, 2.094, -10.28], [4.194, 6.269, -10.28], [8.352, 4.182, -8.675], [4.176, 4.182, -8.675], [4.176, 8.357, -8.675], [8.352, 8.357, -8.675], [6.264, 8.355, -7.29], [6.264, 4.18, -7.29], [2.088, 0.004, -7.29], [2.088, 4.18, -7.29], [6.264, 6.268, -5.913], [6.264, 2.092, -5.913], [2.088, 6.268, -5.913], [2.088, 2.092, -5.913], [8.351, 6.264, -4.326], [0.0, 2.088, -4.326], [4.176, 6.264, -4.326], [4.176, 2.088, -4.326], [0.0, 0.0, -2.748], [0.0, 4.176, -2.748], [4.176, 0.0, -2.748], [4.176, 4.176, -2.748], [6.264, 8.351, -1.374], [6.264, 4.176, -1.374], [2.088, 0.0, -1.374], [2.088, 4.176, -1.374], [6.264, 6.264, 0.0], [6.264, 2.088, 0.0], [2.088, 6.264, 0.0], [2.088, 2.088, 0.0], [8.351, 6.264, 1.579], [0.0, 2.088, 1.579], [4.176, 6.264, 1.579], [4.176, 2.088, 1.579], [0.0, 0.0, 3.158], [0.0, 4.176, 3.158], [4.176, 0.0, 3.158], [4.176, 4.176, 3.158], [6.264, 8.351, 4.531], [6.264, 4.176, 4.531], [2.088, 0.0, 4.531], [2.088, 4.176, 4.531], [6.264, 6.265, 5.906], [6.261, 2.089, 5.909], [2.088, 6.265, 5.906], [2.085, 2.089, 5.909], [4.177, 6.26, 7.491], [0.001, 6.26, 7.491], [4.173, 2.084, 7.497], [-0.003, 2.084, 7.497], [-0.003, 4.175, 9.07], [4.172, 4.175, 9.07], [-0.004, -0.007, 9.072], [4.172, -0.007, 9.072], [6.26, 4.178, 10.456], [2.084, 4.178, 10.456], [2.084, 8.339, 10.458], [6.26, 8.339, 10.458], [6.297, 2.084, 11.814], [2.122, 2.084, 11.814], [6.304, 6.258, 11.85], [2.129, 6.258, 11.85], [0.043, 2.079, 13.41], [4.218, 2.079, 13.41], [4.189, 6.253, 13.474], [0.013, 6.253, 13.474], [8.294, 8.327, 15.22], [4.117, 4.175, 15.22], [8.295, 4.176, 15.22], [4.12, 8.327, 15.22], [1.11, 2.074, 15.853], [5.286, 2.074, 15.853], [7.332, 6.252, 15.85], [3.157, 6.252, 15.85], [3.169, 2.077, 15.911], [7.345, 2.078, 15.911], [6.324, 4.082, 16.716], [2.149, 0.068, 16.718], [2.148, 4.083, 16.716], [6.324, 0.067, 16.719], [0.109, 7.304, 17.38], [4.284, 5.199, 17.379], [4.284, 7.304, 17.38], [0.108, 5.199, 17.379], [4.262, 3.131, 17.428], [0.087, 3.131, 17.428], [0.085, 1.02, 17.429], [4.261, 1.02, 17.429], [6.351, 6.251, 18.164], [2.176, 6.251, 18.164], [2.171, 2.075, 18.275], [6.347, 2.075, 18.275], [3.225, 8.327, 18.981], [3.225, 4.176, 18.98], [7.401, 8.326, 18.981], [7.401, 4.176, 18.98], [5.303, 8.322, 18.964], [5.303, 4.181, 18.963], [1.127, 8.323, 18.964], [1.128, 4.181, 18.963], [0.1, 6.248, 19.675], [0.087, 2.072, 19.758], [4.276, 6.248, 19.675], [4.263, 2.072, 19.758], [2.171, 7.282, 20.519], [2.17, 3.115, 20.531], [6.347, 7.282, 20.519], [6.345, 3.115, 20.531], [2.173, 5.216, 20.519], [2.171, 1.031, 20.532], [6.348, 5.216, 20.519], [6.347, 1.031, 20.532], [4.259, 4.161, 21.289], [4.259, 8.335, 21.289], [0.084, 4.161, 21.289], [0.084, 8.335, 21.289], [1.132, 6.249, 22.057], [1.131, 2.074, 22.064], [5.308, 6.249, 22.057], [5.307, 2.074, 22.064], [3.203, 6.25, 22.059], [3.204, 2.074, 22.066], [7.379, 6.25, 22.059], [7.38, 2.074, 22.066], [6.356, 4.16, 22.86], [6.356, 8.333, 22.86], [2.18, 4.16, 22.86], [2.18, 8.333, 22.86], [0.075, 5.197, 23.592], [0.075, 1.022, 23.598], [4.251, 5.197, 23.592], [4.251, 1.022, 23.598], [0.076, 3.12, 23.598], [0.076, 7.297, 23.593], [4.252, 3.12, 23.598], [4.252, 7.297, 23.593]]}, "structure_relaxed_in_r2scan": {"lattice_angstrom": [[8.351, 0.0, 0.0], [0.0, 8.351, 0.0], [-3.144, -4.195, 40.537]], "species": ["Au", "Au", "Au", "Au", "Be", "Be", "Be", "Be", "Be", "Be", "Be", "Be", "Be", "Be", "Be", "Be", "Be", "Be", "Be", "Be", "Be", "Be", "Be", "Be", "Au", "Au", "Au", "Au", "Ga", "Ga", "Ga", "Ga", "Sb", "Sb", "Sb", "Sb", "Ga", "Ga", "Ga", "Ga", "As", "As", "As", "As", "Ga", "Ga", "Ga", "Ga", "Sb", "Sb", "Sb", "Sb", "Ga", "Ga", "Ga", "Ga", "As", "As", "As", "As", "Ga", "Ga", "Ga", "Ga", "Sb", "Sb", "Sb", "Sb", "Ga", "Ga", "Ga", "Ga", "As", "As", "As", "As", "Ga", "Ga", "Ga", "Ga", "Sb", "Sb", "Sb", "Sb", "Ga", "Ga", "Ga", "Ga", "As", "As", "As", "As", "Ga", "Ga", "Ga", "Ga", "Sb", "Sb", "Sb", "Sb", "Au", "Au", "Au", "Au", "Be", "Be", "Be", "Be", "Be", "Be", "Be", "Be", "Be", "Be", "Be", "Be", "Be", "Be", "Be", "Be", "Be", "Be", "Au", "Au", "Au", "Au", "Be", "Be", "Be", "Be", "Be", "Be", "Be", "Be", "Be", "Be", "Be", "Be", "Be", "Be", "Be", "Be", "Be", "Be", "Be", "Be", "Au", "Au", "Au", "Au", "Be", "Be", "Be", "Be", "Be", "Be", "Be", "Be", "Be", "Be", "Be", "Be", "Be", "Be", "Be", "Be", "Be", "Be", "Be", "Be"], "cartesian_positions_angstrom": [[5.309, 2.094, -16.209], [1.133, 2.094, -16.209], [1.135, 6.27, -16.195], [5.31, 6.27, -16.195], [6.315, 4.178, -15.43], [2.139, 8.361, -15.43], [6.315, 8.361, -15.43], [2.139, 4.178, -15.43], [4.223, 4.18, -15.376], [4.223, 8.36, -15.376], [0.047, 8.36, -15.376], [0.047, 4.18, -15.376], [3.25, 2.093, -14.657], [7.43, 6.269, -14.651], [7.425, 2.093, -14.657], [3.254, 6.269, -14.651], [1.051, 7.311, -13.799], [5.227, 5.227, -13.799], [5.226, 7.311, -13.799], [5.229, 3.135, -13.802], [1.053, 3.135, -13.802], [1.051, 5.227, -13.799], [5.229, 1.052, -13.802], [1.053, 1.052, -13.802], [3.132, 8.357, -13.258], [7.308, 8.357, -13.258], [7.308, 4.18, -13.259], [3.132, 4.18, -13.258], [6.309, 6.269, -11.926], [6.302, 2.094, -11.925], [2.126, 2.094, -11.925], [2.134, 6.269, -11.926], [0.028, 6.265, -10.311], [4.199, 2.09, -10.313], [0.023, 2.09, -10.313], [4.204, 6.265, -10.311], [8.328, 4.178, -8.681], [4.152, 4.178, -8.681], [4.152, 8.352, -8.681], [8.328, 8.352, -8.681], [6.247, 8.354, -7.299], [6.246, 4.177, -7.299], [2.071, 0.002, -7.299], [2.071, 4.177, -7.299], [6.261, 6.265, -5.915], [6.261, 2.09, -5.914], [2.085, 6.265, -5.915], [2.085, 2.09, -5.914], [8.351, 6.264, -4.326], [0.0, 2.088, -4.326], [4.176, 6.264, -4.326], [4.176, 2.088, -4.326], [0.0, 0.0, -2.748], [0.0, 4.176, -2.748], [4.176, 0.0, -2.748], [4.176, 4.176, -2.748], [6.264, 8.351, -1.374], [6.264, 4.176, -1.374], [2.088, 0.0, -1.374], [2.088, 4.176, -1.374], [6.264, 6.264, 0.0], [6.264, 2.088, 0.0], [2.088, 6.264, 0.0], [2.088, 2.088, 0.0], [8.351, 6.264, 1.579], [0.0, 2.088, 1.579], [4.176, 6.264, 1.579], [4.176, 2.088, 1.579], [0.0, 0.0, 3.158], [0.0, 4.176, 3.158], [4.176, 0.0, 3.158], [4.176, 4.176, 3.158], [6.264, 8.351, 4.531], [6.264, 4.176, 4.531], [2.088, 0.0, 4.531], [2.088, 4.176, 4.531], [6.265, 6.263, 5.912], [6.264, 2.088, 5.916], [2.089, 6.263, 5.912], [2.088, 2.088, 5.916], [4.177, 6.26, 7.495], [0.001, 6.26, 7.495], [4.175, 2.084, 7.503], [-0.0, 2.084, 7.503], [-0.004, 4.175, 9.082], [4.172, 4.175, 9.082], [-0.004, -0.008, 9.082], [4.172, -0.008, 9.082], [6.259, 4.177, 10.467], [2.083, 4.177, 10.467], [2.083, 8.339, 10.468], [6.259, 8.339, 10.468], [6.265, 2.082, 11.836], [2.09, 2.082, 11.836], [6.327, 6.257, 11.87], [2.151, 6.257, 11.87], [0.002, 2.077, 13.432], [4.177, 2.077, 13.432], [4.217, 6.253, 13.485], [0.041, 6.253, 13.485], [8.29, 8.329, 15.221], [4.114, 4.176, 15.221], [8.289, 4.176, 15.221], [4.113, 8.329, 15.221], [1.097, 2.076, 15.865], [5.272, 2.076, 15.865], [7.37, 6.252, 15.834], [3.195, 6.252, 15.834], [3.156, 2.077, 15.923], [7.332, 2.076, 15.923], [6.318, 4.074, 16.759], [2.142, 0.078, 16.759], [2.142, 4.073, 16.759], [6.318, 0.079, 16.759], [0.121, 7.318, 17.368], [4.297, 5.184, 17.368], [4.297, 7.318, 17.368], [0.121, 5.184, 17.368], [4.258, 3.134, 17.409], [0.082, 3.134, 17.409], [0.082, 1.018, 17.41], [4.257, 1.018, 17.41], [6.364, 6.251, 18.162], [2.188, 6.251, 18.162], [2.174, 2.076, 18.312], [6.349, 2.076, 18.312], [3.224, 8.326, 18.968], [3.224, 4.177, 18.969], [7.4, 8.326, 18.969], [7.4, 4.177, 18.969], [5.32, 8.323, 18.947], [5.32, 4.179, 18.947], [1.144, 8.323, 18.947], [1.144, 4.179, 18.946], [0.092, 6.251, 19.683], [0.083, 2.076, 19.751], [4.268, 6.251, 19.683], [4.259, 2.076, 19.751], [2.176, 7.284, 20.5], [2.179, 3.126, 20.524], [6.352, 7.284, 20.5], [6.354, 3.126, 20.524], [2.176, 5.218, 20.5], [2.179, 1.024, 20.524], [6.352, 5.218, 20.5], [6.354, 1.024, 20.524], [4.27, 4.162, 21.29], [4.27, 8.339, 21.29], [0.094, 4.162, 21.29], [0.094, 8.339, 21.29], [1.132, 6.25, 22.048], [1.136, 2.075, 22.064], [5.308, 6.25, 22.048], [5.311, 2.074, 22.064], [3.21, 6.25, 22.045], [3.211, 2.075, 22.059], [7.386, 6.25, 22.045], [7.387, 2.075, 22.059], [6.361, 4.163, 22.843], [6.361, 8.338, 22.844], [2.185, 4.163, 22.843], [2.185, 8.338, 22.844], [0.071, 5.201, 23.594], [0.071, 1.029, 23.608], [4.246, 5.201, 23.594], [4.246, 1.029, 23.608], [0.071, 3.12, 23.608], [0.071, 7.299, 23.594], [4.246, 3.12, 23.608], [4.247, 7.299, 23.594]]}}], "notes_on_the_results": {"notes": ["in cell 1 the two interfaces together are rich in the semiconductor's anions, as the search could choose among a face's endings and add atoms; a real contact with fewer to draw on could have another barrier", "at electron barriers under 0.19 eV the Fermi level is inside r²SCAN's own conduction band, whose electrons may hold the barrier up", "the search could add or remove atoms at the chemical potentials given, as if from a reservoir, and the interface energy includes what that gained; had the two crystals been their only source, with pure elements left over or the alloy's proportions shifted, the same cells would give 0.91 J/m², or less if those elements reacted in turn", "along (001) this ordered alloy is a stack of pure planes, and the search tried only three of each face's four endings, so which parent compound's layer meets the contact, and a surplus of up to a plane, may come from that limit or from only a slight preference"]}, "run_times": ["structure search with the learned potential PET-MAD, 3 runs (160 to 212 atoms): 1,022 to 1,292 s each on 16 vCPUs (AMD EPYC).", "r²SCAN relaxation in our DFT code, 2 runs (160 to 170 atoms): 173 to 258 s each on 16 vCPUs (Intel Xeon).", "r²SCAN single point in our DFT code (160 atoms): 690 s on 16 vCPUs (AMD EPYC).", "r²SCAN single point in our DFT code (170 atoms): 290 s on 16 vCPUs (AMD EPYC)."]}